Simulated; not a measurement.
{"formula": "TmNi4In", "space_group": "F-43m", "property": "electric field gradients and quadrupole couplings", "method": {"name": "r²SCAN", "program": "our DFT code", "known_error": "In our tests on 74 crystals, 83 quadrupole couplings of various elements lay typically 10% from the measured ones, and within 25% four times in five, though small ones can be far off."}, "notes": ["The gradients are for atoms at rest. Vzz is the tensor's principal value of largest size. A coupling is the size of eQVzz/h, for the isotope's tabulated quadrupole moment Q (Stone, IAEA, INDC(NDS)-0833, 2021).", "Spin–orbit coupling is left out, which can move the gradients at and beside In. In our tests it moved some heavy elements' by next to nothing, and Bi's in Bi₂Se₃ by over half.", "The gradient at Ni is less sure than the known error says. In our repeats of gradients over 0.3 × 10²¹ V/m² that passed our other checks, our DFT code's and VASP's sizes differed by over a quarter at 17 of 48 sites of Ni and 12 of 44 of Ir, against 4% of all others.", "In our tests on five metals of lanthanides with 4f in the core, each relaxed in both codes, our DFT code's and VASP's gradients at atoms other than the lanthanide and Pt differed by up to a quarter, and small ones and their asymmetries by more.", "Any hyperfine field from the 4f moments of Tm is left out.", "The remaining notes are on the crystal's structure and ground state.", "Tm is calculated as trivalent, with its 4f electrons held in the core, so their moment and levels are left out. Its PAW file is pslibrary's, regenerated with an added f projector that was set by agreement with VASP."], "values": {"sites": {"Tm": {"Vzz_1e21_V_per_m2": 0.0}, "Ni": {"Vzz_1e21_V_per_m2": -3.63, "asymmetry": 0.0, "Vzz_axis": "along ⟨111⟩", "isotope": "61Ni", "quadrupole_coupling_size_MHz": 14.2, "highest_NQR_line_MHz": 7.11}, "In": {"Vzz_1e21_V_per_m2": 0.0}}}, "structure": {"cell": {"a": 6.934}, "sites": [["Tm", "4a", 0, 0, 0], ["Ni", "16e", 0.6241, 0.6241, 0.6241], ["In", "4c", 0.25, 0.25, 0.25]], "relaxed_in": "r²SCAN", "starting_structure": "a measured one from the Crystallography Open Database"}, "ground_state": {"method": "r²SCAN", "program": "our DFT code", "energy_above_hull_meV_per_atom": 0, "magnetic_order_without_4f_moments": "none"}, "notes_on_the_results": {"notes": ["Among the atoms of Ni, Vzz lies along 4 different directions.", "By Löwdin's projections, Ni's d orbitals hold 8.87 electrons, and dxy + dx²−y² − (dxz + dyz)/2 − dz² is +0.08, with z along the axis of Vzz. These counts move charge from anions to cations, so they compare only between sites with like neighbours, and to about 0.03 electron. A positive imbalance makes Vzz more positive, but uneven p orbitals, which aren't counted, often outweigh it."]}, "run_times": {"this_property": ["Our DFT code, r²SCAN single point with electric field gradients, 2 runs (6 atoms): 17 s (13×13×13 k-mesh) and 25 s (17×17×17 k-mesh) on 4 vCPUs (AMD EPYC).", "Our DFT code, r²SCAN single point (6 atoms, 1,024 k-points): 17 s on 4 vCPUs (AMD EPYC).", "Together these used 3.9 vCPU-minutes."]}}